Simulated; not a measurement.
{"formula": "SrTiF5", "space_group": "P2_1/c", "property": "magnetic ground state among collinear orders", "method": {"name": "r²SCAN+U (U = 1.4 eV on Ti)", "program": "dft", "known_error": "On oxides and halides with a U in our tests, it told rightly whether a magnet has a net moment or is an antiferromagnet in 158 of 184, missed measured ordered moments by 0.3 μB on average, and gave an order to 10 of 11 that really have none. Its competing phases and elements may have used any of our builds. Put on one zero, their energies agreed within 0.13 meV per atom in nine of ten, but about one magnetic run in fifty ended in another state."}, "notes": ["The moments are spins alone, and a site's is that within a sphere whose radius is about 0.4 of its atom's shortest bond.", "A label such as Ti1 counts that element's sites, in the structure's order.", "In our tests on five chlorides and bromides, the gap in r²SCAN with a U was up to 1.5 eV too narrow. We have tested no fluoride, whose gap may be several eV too narrow.", "A U can give moments to a compound with one d electron that really has none, as it does the metal SrVO₃, and VO₂, whose ions really pair."], "caution": "Some of these results are doubtful; see the notes after them.", "structure": {"cell": {"a": 7.174, "b": 7.25, "c": 14.806, "beta": 94.35}, "sites": [["Sr", "4e", 0, 0.1502, 0.1325], ["Sr", "4e", 0.3049, 0.1588, 0.4139], ["Ti", "4e", 0.193, 0.6774, 0.1262], ["Ti", "4e", 0.4951, 0.6212, 0.3365], ["F", "4e", 0.0028, 0.5145, 0.8955], ["F", "4e", 0.0376, 0.7011, 0.7102], ["F", "4e", 0.0353, 0.6727, 0.5371], ["F", "4e", 0.3003, -0.0004, 0.9054], ["F", "4e", 0.3018, 0.146, 0.2417], ["F", "4e", 0.3113, 0.1994, 0.0684], ["F", "4e", 0.317, 0.537, 0.2299], ["F", "4e", 0.3415, 0.6683, 0.8523], ["F", "4e", 0.3517, 0.5813, 0.0392], ["F", "4e", 0.4077, 0.6449, 0.6505]], "relaxed_in": "r²SCAN+U (U = 1.4 eV on Ti)", "starting_structure": "a calculated one from the Materials Project"}, "values": {"magnetic_order": "antiferromagnetic", "kind_of_order_is_decided_in_this_method": false, "net_moment_μB_per_formula_unit": 0.0, "site_moments_μB": {"Ti1": [0.7, -0.7], "Ti2": [0.7, -0.7]}, "list_of_orders": [{"order": "the ground state's order (spins opposed in all of the Ti1–Ti2 pairs at 3.93 Å, all of the Ti2–Ti2 pairs at 5.15 Å and all of the Ti1–Ti1 pairs at 5.17 Å)", "energy_meV_per_magnetic_atom": -0.6}, {"order": "spins opposed in all of the Ti1–Ti2 pairs at 3.93 Å, all of the Ti2–Ti2 pairs at 5.15 Å and none of the Ti1–Ti1 pairs at 5.17 Å", "energy_meV_per_magnetic_atom": -0.6}, {"order": "spins opposed in all of the Ti1–Ti2 pairs at 3.93 Å, none of the Ti2–Ti2 pairs at 5.15 Å and all of the Ti1–Ti1 pairs at 5.17 Å", "energy_meV_per_magnetic_atom": -0.6}, {"order": "parallel spins", "energy_meV_per_magnetic_atom": 0}]}, "ground_state": {"method": "r²SCAN+U", "program": "dft", "energy_above_hull_meV_per_atom": 6}, "notes_on_the_results": {"notes": ["By their coarse meshes of k-points, the list's energies can be several meV off.", "The lowest orders that were compared lie within 1 meV per magnetic atom of each other, so in this method the crystal would order only below about 10 K, if at all, unless other pairs of spins couple more strongly.", "The magnetic order is undecided, since the lowest states are too close to rank with confidence. One of them has a net moment of 0.5 μB per formula unit, and the values are for another. Spins are parallel out to 3.68 Å, and opposed in all of the Ti1–Ti2 pairs at 3.93 Å and in all of the Ti2–Ti2 pairs at 4.44 Å. The spins form (010) layers 1.5 to 2.2 Å apart, two up and two down. The pairs that F bridges at over 140° are Ti–F–Ti at 3.93 Å (150°), all opposed.", "This is the lowest state found from 55 collinear starts. The list's distances and energies, per Ti, are from rougher runs with fewer k-points, on the structure relaxed from parallel spins. With the full k-points, and relaxed only where that promised a gain, this state lies 0.6 meV per Ti below parallel spins. Relaxing this order promised next to no gain, so its structure is the one to which the parallel start relaxed. The gap depends on the order: in r²SCAN+U and on the same k-points, another state, with a net moment of 0.5 μB per formula unit, has a gap that is 0.10 eV narrower. In the rougher runs, an opposed order at +0.2 meV per Ti has a gap in r²SCAN+U that is 0.16 eV wider than parallel spins'. The list leaves out further states, from −0.6 up.", "The electrons with a U may settle in several states, and this is the lowest that a search found in this cell."]}}